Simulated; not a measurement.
{"formula": "Y4NiGe8", "space_group": "Pmm2", "property": "plasma frequency and Fermi velocity", "method": {"name": "r²SCAN", "program": "The DFT code and BoltzTraP2 26.3.1", "known_error": "In our tests on 28 metals, its plasma frequencies missed the measured ones by 13% in the median and were mostly too high, most of all in the magnets Fe and FeSn, at 1.7 and 2.6 times the measured."}, "notes": ["BoltzTraP2 interpolated the bands from 968 irreducible k-points. The sums over the Fermi surface are at 300 K, without spin–orbit coupling. The plasma frequency is Drude's, unscreened. All electrons are taken to have one mean free path λ, which isn't calculated. Correlations that make electrons heavier are left out."], "structure": {"cell": {"a": 3.96, "b": 4.056, "c": 16.387}, "sites": [["Y", "1a", 0, 0, 0], ["Y", "1b", 0, 0.5, 0.4991], ["Y", "1c", 0.5, 0, 0.2126], ["Y", "1d", 0.5, 0.5, 0.7112], ["Ni", "1a", 0, 0, 0.791], ["Ge", "1a", 0, 0, 0.3596], ["Ge", "1a", 0, 0, 0.6497], ["Ge", "1b", 0, 0.5, 0.1579], ["Ge", "1b", 0, 0.5, 0.8651], ["Ge", "1c", 0.5, 0, 0.554], ["Ge", "1c", 0.5, 0, 0.8646], ["Ge", "1d", 0.5, 0.5, 0.0609], ["Ge", "1d", 0.5, 0.5, 0.3524]], "relaxed_in": "r²SCAN", "starting_structure": "a calculated one from the Alexandria database"}, "values": {"plasma_frequency_eV": 4.21, "rms_fermi_velocity_1e5_m_per_s": 6.68, "resistivity_times_mean_free_path_1e-16_ohm_m2": 20.1, "lowest_plasma_frequency_eV": 1.87, "highest_plasma_frequency_eV": 5.31, "resistivity_times_mean_free_path_along_best_axis_1e-16_ohm_m2": 13.5, "resistivity_times_mean_free_path_along_worst_axis_1e-16_ohm_m2": 65.5}, "ground_state": {"method": "r²SCAN", "program": "dft", "energy_above_hull_meV_per_atom": 16, "magnetic_order": "none"}, "notes_on_the_results": {"notes": ["The plasma frequency is 5.31 eV along a, 4.64 along b and 1.87 along c, with a root mean square of 4.21. On their own k-mesh, these sums have 0.31 states per eV and atom at the Fermi level.", "The resistivity times λ is 13.5 × 10⁻¹⁶ Ω m² along a, 16.7 along b and 65.5 along c, with a harmonic mean of 20.1."]}, "run_times": {"this_property": ["r²SCAN single point with band energies, 7 runs (13 atoms, 160 k-points): from 17 s (bands at 66 k-points) to 77 s (bands at 968 k-points) on 16 vCPUs (AMD EPYC), summing to 5.0 min.", "BoltzTraP2, band interpolation and Boltzmann transport, 4 runs (13 atoms, 7 bands): from 5 s (66 irreducible k-points) to 10 s (968 irreducible k-points) on 4 vCPUs (AMD EPYC), summing to 25 s.", "Together these used 82 vCPU-minutes."]}}